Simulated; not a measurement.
{"series": "Permittivity and gap: a (111) superlattice of rock-salt MgO and BeO, stress-free", "what_changes": "the number of planes of each", "about": "These values are gathered from the members' own records, and the series may have further members that aren't given here. A pair of members is compared in the methods that have both. The methods disagree on it if two put it in opposite orders, each by more than any stated margin, and it's otherwise too close to tell if one is within that margin. Signs are counted likewise. A percentage is null where the mean size is within the margin. Agreement between methods doesn't show that they're right.", "quantities": [{"quantity": "1000 over the mean static permittivity", "methods_and_checks": [{"for": ["MgO alone"], "about": "DFT in VASP at 0 K, in small ordered cells, from structures that the learned potential PET-MAD proposed. Each functional has its own relaxations. Of the checks against measurements that bear on such cells, r²SCAN+rVV10 passed 2 and missed none, as the members' records say. Measured films of about Mg₁₃Be₃O₁₆ have a permittivity of 18 (Lee and others), nearly twice MgO's, which this method misses: r²SCAN+rVV10 gives about 9.6, against MgO's 9.5."}, {"for": ["5 and 1", "3 and 1", "2 and 1", "4 and 2", "1 and 1"], "about": "DFT in VASP at 0 K, in small ordered cells, from structures that the learned potential PET-MAD proposed. Each functional has its own relaxations. Of the checks against measurements that bear on such cells, r²SCAN+rVV10 passed 2 and missed none, as the members' records say. None was of a superlattice. Measured films of about Mg₁₃Be₃O₁₆ have a permittivity of 18 (Lee and others), nearly twice MgO's, which this method misses: r²SCAN+rVV10 gives about 9.6, against MgO's 9.5."}], "members": [{"member": "MgO alone", "r²SCAN+rVV10": 105.7, "PBEsol": 99.1, "LDA": 106.3}, {"member": "5 and 1", "r²SCAN+rVV10": 103.3, "PBEsol": 98.4, "LDA": 105.8}, {"member": "3 and 1", "note": "Its own record lists a doubt.", "r²SCAN+rVV10": 92.0, "PBEsol": 86.7, "LDA": 94.3}, {"member": "2 and 1", "note": "By formal charges, its ions' shifts give a polarisation in µC/cm² of 45.9 in r²SCAN+rVV10, 45.9 in PBEsol and 45.1 in the LDA. Its own record lists a doubt.", "r²SCAN+rVV10": 110.7, "PBEsol": 106.6, "LDA": 108.8}, {"member": "4 and 2", "r²SCAN+rVV10": 110.6, "PBEsol": 107.3, "LDA": 114.0}, {"member": "1 and 1", "note": "It has no value, as its own record explains."}], "agreement": {"margin": 0.8, "all methods": {"on_each_member's_sign": {"agree": 5, "disagree": 0}, "on_each_pair's_order": {"agree": 8, "disagree": 0, "too_close_to_tell": 2}}, "PBEsol against r²SCAN+rVV10": {"on_each_member's_sign": {"agree": 5, "disagree": 0}, "on_each_pair's_order": {"agree": 8, "disagree": 0, "too_close_to_tell": 2}, "mean_difference": -4.84, "mean_absolute_difference_as_percent_of_the_mean_size": 4.6, "mean_absolute_difference_in_changes_between_members_as_percent_of_their_mean_size": 17.4}, "LDA against r²SCAN+rVV10": {"on_each_member's_sign": {"agree": 5, "disagree": 0}, "on_each_pair's_order": {"agree": 8, "disagree": 0, "too_close_to_tell": 2}, "mean_difference": 1.38, "mean_absolute_difference_as_percent_of_the_mean_size": 2.0, "mean_absolute_difference_in_changes_between_members_as_percent_of_their_mean_size": 28.0}}}, {"quantity": "the gap, in eV", "methods_and_checks": [{"for": ["MgO alone"], "about": "DFT in VASP at 0 K, in small ordered cells, from structures that the learned potential PET-MAD proposed. Each functional has its own relaxations, but for the hybrids and any G₀W₀, which are on the r²SCAN+rVV10 structures. Of the checks against measurements that bear on such cells, HSE06 passed 1 and missed none, as the members' records say."}, {"for": ["5 and 1", "3 and 1", "2 and 1", "4 and 2", "1 and 1"], "about": "DFT in VASP at 0 K, in small ordered cells, from structures that the learned potential PET-MAD proposed. Each functional has its own relaxations, but for the hybrids and any G₀W₀, which are on the r²SCAN+rVV10 structures. Of the checks against measurements that bear on such cells, HSE06 passed 1 and missed none, as the members' records say. None was of a superlattice."}], "members": [{"member": "MgO alone", "r²SCAN+rVV10": 5.75, "PBEsol": 4.65, "LDA": 5.04, "HSE06": 6.66, "dielectric-dependent hybrid": 8.11, "G₀W₀": 7.8}, {"member": "5 and 1", "r²SCAN+rVV10": 5.84, "PBEsol": 4.77, "LDA": 5.16, "HSE06": 6.78, "dielectric-dependent hybrid": 8.23}, {"member": "3 and 1", "note": "Its own record lists a doubt.", "r²SCAN+rVV10": 5.59, "PBEsol": 4.55, "LDA": 4.91, "HSE06": 6.55, "dielectric-dependent hybrid": 7.99}, {"member": "2 and 1", "note": "Its own record lists a doubt.", "r²SCAN+rVV10": 5.03, "PBEsol": 4.05, "LDA": 4.38, "HSE06": 6.03, "dielectric-dependent hybrid": 7.48}, {"member": "4 and 2", "r²SCAN+rVV10": 5.93, "PBEsol": 4.88, "LDA": 5.26, "HSE06": 6.92, "dielectric-dependent hybrid": 8.42}, {"member": "1 and 1", "note": "Its own record lists a doubt.", "r²SCAN+rVV10": 6.17, "PBEsol": 5.33, "LDA": 5.8, "HSE06": 7.12, "dielectric-dependent hybrid": 8.35}], "agreement": {"margin": 0.02, "all methods": {"on_each_member's_sign": {"agree": 6, "disagree": 0}, "on_each_pair's_order": {"agree": 14, "disagree": 1}}, "PBEsol against r²SCAN+rVV10": {"on_each_member's_sign": {"agree": 6, "disagree": 0}, "on_each_pair's_order": {"agree": 15, "disagree": 0}, "mean_difference": -1.01, "mean_absolute_difference_as_percent_of_the_mean_size": 17.7, "mean_absolute_difference_in_changes_between_members_as_percent_of_their_mean_size": 23.2}, "LDA against r²SCAN+rVV10": {"on_each_member's_sign": {"agree": 6, "disagree": 0}, "on_each_pair's_order": {"agree": 15, "disagree": 0}, "mean_difference": -0.627, "mean_absolute_difference_as_percent_of_the_mean_size": 11.0, "mean_absolute_difference_in_changes_between_members_as_percent_of_their_mean_size": 26.4}, "HSE06 against r²SCAN+rVV10": {"on_each_member's_sign": {"agree": 6, "disagree": 0}, "on_each_pair's_order": {"agree": 15, "disagree": 0}, "mean_difference": 0.958, "mean_absolute_difference_as_percent_of_the_mean_size": 16.8, "mean_absolute_difference_in_changes_between_members_as_percent_of_their_mean_size": 9.0}, "dielectric-dependent hybrid against r²SCAN+rVV10": {"on_each_member's_sign": {"agree": 6, "disagree": 0}, "on_each_pair's_order": {"agree": 14, "disagree": 1}, "mean_difference": 2.38, "mean_absolute_difference_as_percent_of_the_mean_size": 41.6, "mean_absolute_difference_in_changes_between_members_as_percent_of_their_mean_size": 26.9}}}, {"quantity": "1000 over the static permittivity normal to the layers", "methods_and_checks": ["DFT in VASP at 0 K, in small ordered cells, from structures that the learned potential PET-MAD proposed. Each functional has its own relaxations. Of the checks against measurements that bear on such cells, r²SCAN+rVV10 passed 2 and missed none, as the members' records say. None was of a superlattice. Measured films of about Mg₁₃Be₃O₁₆ have a permittivity of 18 (Lee and others), nearly twice MgO's, which this method misses: r²SCAN+rVV10 gives about 9.6, against MgO's 9.5."], "members": [{"member": "5 and 1", "r²SCAN+rVV10": 114.2, "PBEsol": 107.8, "LDA": 114.7}, {"member": "3 and 1", "note": "Its own record lists a doubt.", "r²SCAN+rVV10": 92.1, "PBEsol": 87.6, "LDA": 95.6}, {"member": "2 and 1", "note": "By formal charges, its ions' shifts give a polarisation in µC/cm² of 45.9 in r²SCAN+rVV10, 45.9 in PBEsol and 45.1 in the LDA. Its own record lists a doubt.", "r²SCAN+rVV10": 106.9, "PBEsol": 101.8, "LDA": 102.7}, {"member": "4 and 2", "r²SCAN+rVV10": 125.1, "PBEsol": 120.3, "LDA": 126.7}, {"member": "1 and 1", "note": "It has no value, as its own record explains."}], "agreement": {"margin": 0.9, "all methods": {"on_each_member's_sign": {"agree": 4, "disagree": 0}, "on_each_pair's_order": {"agree": 6, "disagree": 0}}, "PBEsol against r²SCAN+rVV10": {"on_each_member's_sign": {"agree": 4, "disagree": 0}, "on_each_pair's_order": {"agree": 6, "disagree": 0}, "mean_difference": -5.2, "mean_absolute_difference_as_percent_of_the_mean_size": 4.7, "mean_absolute_difference_in_changes_between_members_as_percent_of_their_mean_size": 5.6}, "LDA against r²SCAN+rVV10": {"on_each_member's_sign": {"agree": 4, "disagree": 0}, "on_each_pair's_order": {"agree": 6, "disagree": 0}, "mean_difference": 0.35, "mean_absolute_difference_as_percent_of_the_mean_size": 2.2, "mean_absolute_difference_in_changes_between_members_as_percent_of_their_mean_size": 22.8}}}, {"quantity": "the permittivity between fields of ±1 MV/cm normal to the layers", "methods_and_checks": ["DFT in VASP at 0 K, in small ordered cells, from structures that the learned potential PET-MAD proposed. Each functional has its own relaxations. For such cells it has no check against measurements."], "members": [{"member": "5 and 1", "r²SCAN+rVV10": 8.76, "PBEsol": 9.28, "LDA": 8.73}, {"member": "3 and 1", "note": "Its own record lists a doubt.", "r²SCAN+rVV10": 10.9, "PBEsol": 11.4, "LDA": 10.5}, {"member": "2 and 1", "note": "Its own record lists a doubt.", "r²SCAN+rVV10": 9.35, "PBEsol": 9.83, "LDA": 9.74}, {"member": "4 and 2", "r²SCAN+rVV10": 8.0, "PBEsol": 8.31, "LDA": 7.9}, {"member": "1 and 1", "note": "It has no value, as its own record explains."}], "agreement": {"margin": 0.3, "all methods": {"on_each_member's_sign": {"agree": 4, "disagree": 0}, "on_each_pair's_order": {"agree": 6, "disagree": 0}}, "PBEsol against r²SCAN+rVV10": {"on_each_member's_sign": {"agree": 4, "disagree": 0}, "on_each_pair's_order": {"agree": 6, "disagree": 0}, "mean_difference": 0.453, "mean_absolute_difference_as_percent_of_the_mean_size": 4.9, "mean_absolute_difference_in_changes_between_members_as_percent_of_their_mean_size": 7.0}, "LDA against r²SCAN+rVV10": {"on_each_member's_sign": {"agree": 4, "disagree": 0}, "on_each_pair's_order": {"agree": 6, "disagree": 0}, "mean_difference": -0.035, "mean_absolute_difference_as_percent_of_the_mean_size": 2.5, "mean_absolute_difference_in_changes_between_members_as_percent_of_their_mean_size": 26.3}}}]}